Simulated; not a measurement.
{"formula": "ScZr2NiIr2Al3", "space_group": "Amm2", "property": "orbital make-up of the electronic states", "method": {"name": "r²SCAN, with Löwdin's projections of the states", "program": "our DFT code", "known_error": "In our tests on 61 crystals, our DFT code and VASP agreed within 0.05 eV on a centre and 1 point on a share nine times in ten, but another choice of orbitals often changes a share by 10 to 60% of itself, and typically moves a centre by 0.1 eV, or by 0.3 for an early metal's d and 0.7 for a metal's p."}, "notes": ["Our DFT code projects the states on free atoms' orbitals, made orthogonal by Löwdin's method, and our own script averages over energy, so counts and shares are approximate.", "A shell's centre is the mean energy of the middle 80% of its filled states, over all its element's atoms, and its marks are the means around their 10% and 90% points. Its count includes its share of the bonds, so a formally empty shell has one too.", "Energies are from the Fermi level, and states are counted down to −12 eV, or −17 for Sc 3d, Zr 4d and Al 3p. A shell may have gaps between its marks, so its centre is a mean and needn't be a level. Weight in a distant band can pull a mark far out, and the centre too.", "Densities of states are of both spins, and are converged to about 5%, except beside narrow peaks and in dips. Those at the Fermi level are averaged over about 0.1 eV, so beside a steep edge they take in its tail.", "The rest of the states lies in shells that aren't named, such as most elements' outer s, or in no orbital, as between the atoms. Most metals' empty p shells aren't projected on, so their neighbours' counts and shares take in part of that weight.", "The d shell of Sc is wide enough to take in part of the neighbours' states, so its weight in the filled states and at the Fermi level can be too high.", "These states are calculated without spin–orbit coupling, which would split Ir 5d."], "values": {"filled_shells": {"Sc 3d": {"electrons_per_atom": 1.8, "centre_eV": -2.29, "lower_mark_eV": -5.0, "upper_mark_eV": -0.2}, "Zr 4d": {"electrons_per_atom": 3.0, "centre_eV": -2.72, "lower_mark_eV": -5.3, "upper_mark_eV": -0.4}, "Ni 3d": {"electrons_per_atom": 8.9, "centre_eV": -2.2, "lower_mark_eV": -3.3, "upper_mark_eV": -1.2}, "Ir 5d": {"electrons_per_atom": 8.0, "centre_eV": -3.1, "lower_mark_eV": -4.4, "upper_mark_eV": -1.5}, "Al 3p": {"electrons_per_atom": 2.4, "centre_eV": -3.08, "lower_mark_eV": -6.3, "upper_mark_eV": -0.4}}, "states_at_the_fermi_level_per_eV_per_atom": 0.58, "mean_states_per_eV_per_atom_in_ranges_from_the_fermi_level": {"−1.5 to 0 eV": 0.6, "−0.3 to 0 eV": 0.7, "0 to 0.3 eV": 0.44, "0 to 1.5 eV": 0.44}, "shares_at_the_fermi_level_percent": {"Al 3p": 27, "Zr 4d": 26, "Ir 5d": 15, "Sc 3d": 13, "Ni 3d": 8, "the rest": 11}, "states_at_the_fermi_level_per_eV_per_atom_of_its_element": {"Sc 3d": 0.69, "Zr 4d": 0.66, "Ni 3d": 0.42, "Ir 5d": 0.4, "Al 3p": 0.47}}, "structure": {"cell": {"a": 3.495, "b": 12.204, "c": 7.058}, "sites": [["Sc", "2a", 0, 0, 0], ["Zr", "4d", 0, 0.2038, 0.3898], ["Ni", "2a", 0, 0, 0.5876], ["Ir", "4e", 0.5, 0.1686, 0.0945], ["Al", "2b", 0.5, 0, 0.3436], ["Al", "4e", 0.5, 0.1208, 0.7174]], "relaxed_in": "r²SCAN", "starting_structure": "a calculated one from the Open Quantum Materials Database"}, "ground_state": {"method": "r²SCAN", "program": "our DFT code", "energy_above_hull_meV_per_atom": 39, "magnetic_order": "none"}, "notes_on_the_results": {"notes": ["Within 1.5 eV of the Fermi level the density of states, per eV and atom and averaged over about 0.1 eV, is highest (0.76) at the upper end of that range. Within 1.5 eV of the Fermi level it is lowest (0.22) at +0.80 eV."]}, "run_times": {"this_property": ["Our DFT code, r²SCAN single point with density of states (9 atoms, 360 k-points, 2,299-point k-mesh for the density of states): 41 s on 16 vCPUs (AMD EPYC)."]}}